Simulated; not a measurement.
{"series": "Responses to fields and strains: AlN with n Mg on cation sites and n Zr on cation sites, in a cell of 48 formula units, with the dopants in quasi-random arrangement 3, stress-free", "what_changes": "the number n", "about": "These values are gathered from the members' own records, and the series may have further members that aren't given here. A pair of members is compared in the methods that have both. The methods disagree on it if two put it in opposite orders, each by more than any stated margin, and it's otherwise too close to tell if one is within that margin. Signs are counted likewise. A percentage is null where the mean size is within the margin. Agreement between methods doesn't show that they're right.", "quantities": [{"quantity": "the wurtzite phase's static permittivity along c", "methods_and_checks": ["DFT, for one domain at 0 K, from structures that the learned potential PET-MAD proposed. Each functional has its own relaxations. Against measurements, the static permittivity of stress-free cells in r²SCAN+rVV10 had errors of −35 to +15% (9 values) in AlN and its alloys."], "members": [{"member": "n = 0 (Al48N48)", "r²SCAN+rVV10": 9.15, "r²SCAN": 9.17, "PBEsol": 9.79, "LDA": 9.53, "HSE06": 9.15}, {"member": "n = 6 (Al36Mg6Zr6N48)", "r²SCAN+rVV10": 11.49, "r²SCAN": 11.5, "PBEsol": 12.34, "LDA": 12.09, "HSE06": 11.5}, {"member": "n = 12 (Al24Mg12Zr12N48)", "r²SCAN+rVV10": 14.65, "r²SCAN": 14.61, "PBEsol": 16.02, "LDA": 15.86, "HSE06": 14.69}], "agreement": {"margin": 0.05, "all methods": {"on_each_member's_sign": {"agree": 3, "disagree": 0}, "on_each_pair's_order": {"agree": 3, "disagree": 0}}, "r²SCAN against r²SCAN+rVV10": {"on_each_member's_sign": {"agree": 3, "disagree": 0}, "on_each_pair's_order": {"agree": 3, "disagree": 0}, "mean_difference": -0.00333, "mean_absolute_difference_as_percent_of_the_mean_size": 0.2, "mean_absolute_difference_in_changes_between_members_as_percent_of_their_mean_size": 1.1}, "PBEsol against r²SCAN+rVV10": {"on_each_member's_sign": {"agree": 3, "disagree": 0}, "on_each_pair's_order": {"agree": 3, "disagree": 0}, "mean_difference": 0.953, "mean_absolute_difference_as_percent_of_the_mean_size": 8.1, "mean_absolute_difference_in_changes_between_members_as_percent_of_their_mean_size": 13.3}, "LDA against r²SCAN+rVV10": {"on_each_member's_sign": {"agree": 3, "disagree": 0}, "on_each_pair's_order": {"agree": 3, "disagree": 0}, "mean_difference": 0.73, "mean_absolute_difference_as_percent_of_the_mean_size": 6.2, "mean_absolute_difference_in_changes_between_members_as_percent_of_their_mean_size": 15.1}, "HSE06 against r²SCAN+rVV10": {"on_each_member's_sign": {"agree": 3, "disagree": 0}, "on_each_pair's_order": {"agree": 3, "disagree": 0}, "mean_difference": 0.0167, "mean_absolute_difference_as_percent_of_the_mean_size": 0.1, "mean_absolute_difference_in_changes_between_members_as_percent_of_their_mean_size": 0.7}}}, {"quantity": "the wurtzite phase's e33, in C/m²", "methods_and_checks": ["DFT, for one domain at 0 K, from structures that the learned potential PET-MAD proposed. Each functional has its own relaxations. Against measurements, the constants e of stress-free cells in r²SCAN+rVV10 had errors of −13 to +24% (14 values) in AlN and its alloys."], "members": [{"member": "n = 0 (Al48N48)", "r²SCAN+rVV10": 1.51, "r²SCAN": 1.46, "PBEsol": 1.59, "LDA": 1.64, "HSE06": 1.53}, {"member": "n = 6 (Al36Mg6Zr6N48)", "r²SCAN+rVV10": 2.13, "r²SCAN": 2.06, "PBEsol": 2.23, "LDA": 2.34, "HSE06": 2.17}, {"member": "n = 12 (Al24Mg12Zr12N48)", "r²SCAN+rVV10": 2.74, "r²SCAN": 2.63, "PBEsol": 2.97, "LDA": 3.14, "HSE06": 2.77}], "agreement": {"margin": 0.015, "all methods": {"on_each_member's_sign": {"agree": 3, "disagree": 0}, "on_each_pair's_order": {"agree": 3, "disagree": 0}}, "r²SCAN against r²SCAN+rVV10": {"on_each_member's_sign": {"agree": 3, "disagree": 0}, "on_each_pair's_order": {"agree": 3, "disagree": 0}, "mean_difference": -0.0767, "mean_absolute_difference_as_percent_of_the_mean_size": 3.6, "mean_absolute_difference_in_changes_between_members_as_percent_of_their_mean_size": 4.9}, "PBEsol against r²SCAN+rVV10": {"on_each_member's_sign": {"agree": 3, "disagree": 0}, "on_each_pair's_order": {"agree": 3, "disagree": 0}, "mean_difference": 0.137, "mean_absolute_difference_as_percent_of_the_mean_size": 6.4, "mean_absolute_difference_in_changes_between_members_as_percent_of_their_mean_size": 12.2}, "LDA against r²SCAN+rVV10": {"on_each_member's_sign": {"agree": 3, "disagree": 0}, "on_each_pair's_order": {"agree": 3, "disagree": 0}, "mean_difference": 0.247, "mean_absolute_difference_as_percent_of_the_mean_size": 11.6, "mean_absolute_difference_in_changes_between_members_as_percent_of_their_mean_size": 22.0}, "HSE06 against r²SCAN+rVV10": {"on_each_member's_sign": {"agree": 3, "disagree": 0}, "on_each_pair's_order": {"agree": 3, "disagree": 0}, "mean_difference": 0.03, "mean_absolute_difference_as_percent_of_the_mean_size": 1.4, "mean_absolute_difference_in_changes_between_members_as_percent_of_their_mean_size": 1.6}}}, {"quantity": "the wurtzite phase's d33 with its plane clamped, in pm/V", "methods_and_checks": ["DFT, for one domain at 0 K, from structures that the learned potential PET-MAD proposed. Each functional has its own relaxations. Against measurements, the constants d of stress-free cells in r²SCAN+rVV10 had errors of −22 to +28% (9 values) in AlN and its alloys."], "members": [{"member": "n = 0 (Al48N48)", "r²SCAN+rVV10": 3.92, "r²SCAN": 3.81, "PBEsol": 4.48, "LDA": 4.43, "HSE06": 4.02}, {"member": "n = 6 (Al36Mg6Zr6N48)", "r²SCAN+rVV10": 8.07, "r²SCAN": 7.78, "PBEsol": 9.35, "LDA": 9.45, "HSE06": 8.35}, {"member": "n = 12 (Al24Mg12Zr12N48)", "r²SCAN+rVV10": 15.12, "r²SCAN": 14.36, "PBEsol": 18.87, "LDA": 19.56, "HSE06": 15.59}], "agreement": {"margin": 0.05, "all methods": {"on_each_member's_sign": {"agree": 3, "disagree": 0}, "on_each_pair's_order": {"agree": 3, "disagree": 0}}, "r²SCAN against r²SCAN+rVV10": {"on_each_member's_sign": {"agree": 3, "disagree": 0}, "on_each_pair's_order": {"agree": 3, "disagree": 0}, "mean_difference": -0.387, "mean_absolute_difference_as_percent_of_the_mean_size": 4.3, "mean_absolute_difference_in_changes_between_members_as_percent_of_their_mean_size": 5.8}, "PBEsol against r²SCAN+rVV10": {"on_each_member's_sign": {"agree": 3, "disagree": 0}, "on_each_pair's_order": {"agree": 3, "disagree": 0}, "mean_difference": 1.86, "mean_absolute_difference_as_percent_of_the_mean_size": 20.6, "mean_absolute_difference_in_changes_between_members_as_percent_of_their_mean_size": 28.5}, "LDA against r²SCAN+rVV10": {"on_each_member's_sign": {"agree": 3, "disagree": 0}, "on_each_pair's_order": {"agree": 3, "disagree": 0}, "mean_difference": 2.11, "mean_absolute_difference_as_percent_of_the_mean_size": 23.3, "mean_absolute_difference_in_changes_between_members_as_percent_of_their_mean_size": 35.1}, "HSE06 against r²SCAN+rVV10": {"on_each_member's_sign": {"agree": 3, "disagree": 0}, "on_each_pair's_order": {"agree": 3, "disagree": 0}, "mean_difference": 0.283, "mean_absolute_difference_as_percent_of_the_mean_size": 3.1, "mean_absolute_difference_in_changes_between_members_as_percent_of_their_mean_size": 3.3}}}, {"quantity": "the wurtzite phase's thickness coupling kt², in %", "methods_and_checks": ["DFT, for one domain at 0 K, from structures that the learned potential PET-MAD proposed. Each functional has its own relaxations. Against measurements, the coupling of stress-free cells in r²SCAN+rVV10 had errors of −4 to +94% (7 values) in AlN and its alloys."], "members": [{"member": "n = 0 (Al48N48)", "r²SCAN+rVV10": 6.8, "r²SCAN": 6.4, "PBEsol": 7.6, "LDA": 7.9, "HSE06": 7.1}, {"member": "n = 6 (Al36Mg6Zr6N48)", "r²SCAN+rVV10": 14.4, "r²SCAN": 13.6, "PBEsol": 16.0, "LDA": 17.1, "HSE06": 15.1}, {"member": "n = 12 (Al24Mg12Zr12N48)", "r²SCAN+rVV10": 24.2, "r²SCAN": 22.6, "PBEsol": 28.3, "LDA": 30.4, "HSE06": 24.9}], "agreement": {"margin": 0.15, "all methods": {"on_each_member's_sign": {"agree": 3, "disagree": 0}, "on_each_pair's_order": {"agree": 3, "disagree": 0}}, "r²SCAN against r²SCAN+rVV10": {"on_each_member's_sign": {"agree": 3, "disagree": 0}, "on_each_pair's_order": {"agree": 3, "disagree": 0}, "mean_difference": -0.933, "mean_absolute_difference_as_percent_of_the_mean_size": 6.2, "mean_absolute_difference_in_changes_between_members_as_percent_of_their_mean_size": 6.9}, "PBEsol against r²SCAN+rVV10": {"on_each_member's_sign": {"agree": 3, "disagree": 0}, "on_each_pair's_order": {"agree": 3, "disagree": 0}, "mean_difference": 2.17, "mean_absolute_difference_as_percent_of_the_mean_size": 14.3, "mean_absolute_difference_in_changes_between_members_as_percent_of_their_mean_size": 19.0}, "LDA against r²SCAN+rVV10": {"on_each_member's_sign": {"agree": 3, "disagree": 0}, "on_each_pair's_order": {"agree": 3, "disagree": 0}, "mean_difference": 3.33, "mean_absolute_difference_as_percent_of_the_mean_size": 22.0, "mean_absolute_difference_in_changes_between_members_as_percent_of_their_mean_size": 29.3}, "HSE06 against r²SCAN+rVV10": {"on_each_member's_sign": {"agree": 3, "disagree": 0}, "on_each_pair's_order": {"agree": 3, "disagree": 0}, "mean_difference": 0.567, "mean_absolute_difference_as_percent_of_the_mean_size": 3.7, "mean_absolute_difference_in_changes_between_members_as_percent_of_their_mean_size": 2.3}}}, {"quantity": "the wurtzite phase's C33, in GPa", "methods_and_checks": ["DFT, for one domain at 0 K, from structures that the learned potential PET-MAD proposed. Each functional has its own relaxations. Against measurements, the stiffness of stress-free cells in r²SCAN+rVV10 had errors of −16 to +14% (19 values) in AlN and its alloys."], "members": [{"member": "n = 0 (Al48N48)", "r²SCAN+rVV10": 384.0, "r²SCAN": 384.0, "PBEsol": 354.0, "LDA": 371.0, "HSE06": 381.0}, {"member": "n = 6 (Al36Mg6Zr6N48)", "r²SCAN+rVV10": 263.0, "r²SCAN": 265.0, "PBEsol": 239.0, "LDA": 248.0, "HSE06": 259.0}, {"member": "n = 12 (Al24Mg12Zr12N48)", "r²SCAN+rVV10": 181.0, "r²SCAN": 183.0, "PBEsol": 157.0, "LDA": 160.0, "HSE06": 178.0}], "agreement": {"margin": 1.5, "all methods": {"on_each_member's_sign": {"agree": 3, "disagree": 0}, "on_each_pair's_order": {"agree": 3, "disagree": 0}}, "r²SCAN against r²SCAN+rVV10": {"on_each_member's_sign": {"agree": 3, "disagree": 0}, "on_each_pair's_order": {"agree": 3, "disagree": 0}, "mean_difference": 1.33, "mean_absolute_difference_as_percent_of_the_mean_size": 0.5, "mean_absolute_difference_in_changes_between_members_as_percent_of_their_mean_size": 1.0}, "PBEsol against r²SCAN+rVV10": {"on_each_member's_sign": {"agree": 3, "disagree": 0}, "on_each_pair's_order": {"agree": 3, "disagree": 0}, "mean_difference": -26.0, "mean_absolute_difference_as_percent_of_the_mean_size": 9.4, "mean_absolute_difference_in_changes_between_members_as_percent_of_their_mean_size": 3.0}, "LDA against r²SCAN+rVV10": {"on_each_member's_sign": {"agree": 3, "disagree": 0}, "on_each_pair's_order": {"agree": 3, "disagree": 0}, "mean_difference": -16.3, "mean_absolute_difference_as_percent_of_the_mean_size": 5.9, "mean_absolute_difference_in_changes_between_members_as_percent_of_their_mean_size": 3.9}, "HSE06 against r²SCAN+rVV10": {"on_each_member's_sign": {"agree": 3, "disagree": 0}, "on_each_pair's_order": {"agree": 3, "disagree": 0}, "mean_difference": -3.33, "mean_absolute_difference_as_percent_of_the_mean_size": 1.2, "mean_absolute_difference_in_changes_between_members_as_percent_of_their_mean_size": 0.5}}}]}